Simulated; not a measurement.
{"material": "Cr₃Si on 6H-SiC(000-1)", "family": "contacts to silicon carbide", "design": {"semiconductor": "6H-SiC", "face": "(000-1)", "contact": "Cr3Si"}, "name": "Cr₃Si on 6H-SiC(000-1)", "semiconductor": "6H-SiC", "semiconductor_face": "(000-1)", "contact": "Cr3Si", "contact_structure": "A15", "contact_space_group": "Pm-3n", "spin": "none, so any magnetic order is left out", "terminating_element": null, "segregated_element": null, "method": "Periodic cells of alternating semiconductor and contact, each with two interfaces and its own orientation of the contact, which takes the strain. The learned potential PET-MAD chose each cell's endings and arrangement. Our DFT code then relaxed all but the semiconductor's middle in r²SCAN (PAW, 480 eV). A barrier joins r²SCAN's Fermi level to the bulk's HSE06 band edges through the electrostatic potential in that middle, with spin–orbit coupling in the valence edge. It is the named face's, and the interface energy is the mean of that face's and the opposite one's. The interface energy is against the bulk semiconductor and the strained contact, whose strain energy is the learned potential's, at the chemical potentials given, which are in the middle of any range that is left free, and against the pure element for any added atoms. That with no reservoir has each cell at the potentials that favour it least, of those that the two crystals allow. A relaxation has settled once its forces are under 0.12 eV/Å and the next step promises under 0.03 eV, or once they are under 0.35 eV/Å and two steps have gained under 0.03 eV.", "check_against_measurements": {"summary": "This method failed its comparison with measurements on such contacts. Against 8 published barriers of cleanly laid or reacted contacts on bare 6H-SiC, it was 0.39 eV off (root mean square), and 0.18 eV too high on average. Seven more, on oxygen-covered 3C-SiC, were 0.71 eV too low. Over all 15, the difference between two contacts was 0.51 eV off, which is worse than the 0.41 eV of predicting none, and had the right sign in only 12 of 23 pairs that differ by 0.2 eV or more. Most compounds, and interface energies, are unchecked. The calculated gaps are 0.11 to 0.14 eV under the measured ones in Hara's thesis (Kyoto University). So these values are this method's, and aren't known to be a real contact's.", "properties": {}}, "notes": ["with one cell, the barrier is that of the arrangement found, and another search could give a different one", "on this polar face the barrier is rough, as the potential's slope in the semiconductor's middle is followed in a straight line to the face", "every interface is clean and at 0 K; the search lets the outer 3 to 4 Å of each crystal mix, which for a reactive metal can take up most or all of the contact, as that may be only 11 Å thick", "the search is short and can miss the lowest arrangement, and the barriers have no image lowering or band bending", "the k-mesh is shifted to leave out the zone's centre, so states at a band's very edge aren't sampled; a negative barrier means that the Fermi level lies in the band, and its size is rough", "VASP supplied the band edges' small steps from the k-mesh to the true extrema, and the spin–orbit shift", "the search could add or remove outer atoms, so the element that meets the contact needn't be the one that usually ends this face"], "electron_barrier_eV": 0.97, "hole_barrier_eV": 1.94, "hse06_band_gap_eV": 2.91, "interface_energy_J_per_m2": 2.72, "interface_energy_with_no_reservoir_J_per_m2": 3.09, "values_are": "means over the cells", "cells_without_a_result": 0, "barrier_standard_error_eV": 0.27, "barrier_standard_error_is": "from the 0.27 eV by which such a contact's cells usually scatter", "chemical_potentials_against_the_elements_eV": {"Si": -0.36, "C": -0.36, "Cr": -0.35}, "cells": [{"contact_face": "(111)", "contact_strains_percent": [-2.9, -2.9], "area_angstrom2": 32.8, "formula": "C32Cr29Si46", "electron_barrier_eV": 0.97, "hole_barrier_eV": 1.94, "interface_energy_J_per_m2": 2.72, "rough_electron_barrier_at_the_opposite_face_eV": 0.89, "k_mesh": [6, 6, 1], "largest_force_eV_per_angstrom": 0.117, "relaxation_settled": true, "thickest_mixed_layer_angstrom": 0.0, "contact_atoms": 39, "contact_atoms_over_3.6_angstrom_from_the_semiconductors": 24, "structure_from_the_learned_potential": {"lattice_angstrom": [[6.153, 0.0, 0.0], [3.077, 5.329, 0.0], [-1.387, 0.657, 35.062]], "species": ["Si", "Cr", "Cr", "Cr", "Si", "Cr", "Cr", "Cr", "Si", "Cr", "Cr", "Si", "Si", "Si", "Si", "C", "C", "C", "C", "Si", "Si", "Si", "Si", "C", "C", "C", "C", "Si", "Si", "Si", "Si", "C", "C", "C", "C", "Si", "Si", "Si", "Si", "C", "C", "C", "C", "Si", "Si", "Si", "Si", "C", "C", "C", "C", "Si", "Si", "Si", "Si", "C", "C", "C", "C", "Si", "Si", "Si", "Si", "C", "C", "C", "C", "Si", "Si", "Si", "Si", "C", "C", "C", "C", "Si", "Si", "Si", "Si", "Si", "Cr", "Cr", "Cr", "Si", "Cr", "Cr", "Cr", "Si", "Cr", "Cr", "Cr", "Si", "Cr", "Cr", "Cr", "Si", "Cr", "Cr", "Cr", "Si", "Cr", "Cr", "Cr", "Si", "Cr", "Cr", "Cr"], "cartesian_positions_angstrom": [[4.467, 1.138, -15.174], [6.813, 4.26, -14.575], [6.78, 1.551, -14.553], [2.899, 2.876, -14.546], [4.517, 4.602, -13.895], [8.385, 5.185, -13.221], [2.937, 1.086, -13.146], [5.158, 2.38, -13.076], [7.415, 2.989, -12.694], [3.404, 3.538, -11.98], [1.14, 0.73, -11.981], [3.085, 1.686, -10.442], [7.761, 4.471, -10.441], [6.02, 1.885, -10.418], [4.678, 4.436, -10.27], [1.48, 0.92, -9.784], [3.1, 3.504, -9.774], [4.598, 0.877, -9.726], [6.225, 3.603, -9.723], [1.511, 0.9, -7.888], [3.085, 3.536, -7.884], [4.607, 0.885, -7.857], [6.178, 3.567, -7.845], [9.223, 5.317, -7.26], [4.629, 2.667, -7.255], [3.058, 0.016, -7.249], [1.548, 2.664, -7.246], [0.0, -0.003, -5.354], [1.544, 2.664, -5.346], [6.148, 5.335, -5.349], [4.62, 2.666, -5.351], [4.615, 0.888, -4.726], [6.157, 3.556, -4.725], [1.534, 0.888, -4.72], [3.081, 3.552, -4.722], [4.615, 0.888, -2.831], [6.153, 3.553, -2.831], [1.538, 0.888, -2.831], [3.077, 3.553, -2.831], [3.077, 1.776, -2.204], [4.615, 4.441, -2.204], [6.153, 1.776, -2.204], [7.692, 4.441, -2.204], [3.077, 1.776, -0.317], [4.615, 4.441, -0.317], [6.153, 1.776, -0.317], [7.692, 4.441, -0.317], [0.0, 0.0, 0.307], [1.538, 2.664, 0.307], [6.153, 5.329, 0.307], [4.615, 2.664, 0.307], [0.0, 0.0, 2.2], [1.538, 2.664, 2.2], [6.153, 5.329, 2.2], [4.615, 2.664, 2.2], [3.077, 1.776, 2.831], [4.615, 4.441, 2.831], [6.153, 1.776, 2.831], [7.692, 4.441, 2.831], [3.077, 1.774, 4.696], [4.628, 4.446, 4.724], [6.141, 1.782, 4.724], [7.691, 4.424, 4.724], [4.594, 0.873, 5.332], [6.153, 3.551, 5.403], [1.538, 0.911, 5.332], [3.098, 3.538, 5.332], [4.564, 0.849, 7.206], [1.532, 0.948, 7.206], [3.133, 3.523, 7.206], [6.153, 3.55, 7.338], [3.076, 5.325, 7.709], [4.643, 2.566, 7.907], [1.605, 2.734, 7.908], [2.98, 0.02, 7.907], [6.154, 0.0, 9.526], [2.638, 0.287, 9.825], [4.591, 2.133, 9.826], [2.014, 2.904, 9.826], [6.156, 3.551, 10.88], [3.776, 3.922, 11.228], [0.875, 1.303, 11.228], [4.59, 0.097, 11.228], [3.08, 1.774, 12.055], [7.71, 3.567, 12.682], [5.397, 2.195, 12.682], [5.366, 4.884, 12.684], [0.003, -0.003, 13.231], [3.854, 0.443, 13.972], [3.842, 3.108, 13.973], [1.542, 1.765, 13.973], [6.156, 3.548, 14.617], [1.525, -0.008, 15.269], [5.398, 1.315, 15.27], [2.316, 4.008, 15.27], [3.08, 1.774, 15.933], [6.921, 4.875, 16.587], [4.626, 3.547, 16.589], [6.919, 2.22, 16.587], [0.005, -0.005, 17.248], [4.609, 1.772, 17.899], [2.313, 3.096, 17.898], [2.32, 0.448, 17.897], [6.157, 3.551, 18.548], [0.774, 1.325, 19.219], [4.629, 0.004, 19.221], [3.848, 3.984, 19.208]]}, "structure_relaxed_in_r2scan": {"lattice_angstrom": [[6.153, 0.0, 0.0], [3.077, 5.329, 0.0], [-1.379, 0.651, 35.078]], "species": ["Si", "Cr", "Cr", "Cr", "Si", "Cr", "Cr", "Cr", "Si", "Cr", "Cr", "Si", "Si", "Si", "Si", "C", "C", "C", "C", "Si", "Si", "Si", "Si", "C", "C", "C", "C", "Si", "Si", "Si", "Si", "C", "C", "C", "C", "Si", "Si", "Si", "Si", "C", "C", "C", "C", "Si", "Si", "Si", "Si", "C", "C", "C", "C", "Si", "Si", "Si", "Si", "C", "C", "C", "C", "Si", "Si", "Si", "Si", "C", "C", "C", "C", "Si", "Si", "Si", "Si", "C", "C", "C", "C", "Si", "Si", "Si", "Si", "Si", "Cr", "Cr", "Cr", "Si", "Cr", "Cr", "Cr", "Si", "Cr", "Cr", "Cr", "Si", "Cr", "Cr", "Cr", "Si", "Cr", "Cr", "Cr", "Si", "Cr", "Cr", "Cr", "Si", "Cr", "Cr", "Cr"], "cartesian_positions_angstrom": [[4.465, 1.139, -15.169], [6.79, 4.28, -14.574], [6.764, 1.565, -14.549], [2.92, 2.861, -14.54], [4.485, 4.628, -13.868], [8.374, 5.213, -13.178], [2.95, 1.055, -13.168], [5.133, 2.406, -13.061], [7.413, 3.014, -12.73], [3.367, 3.484, -11.94], [1.159, 0.775, -11.946], [3.084, 1.662, -10.443], [7.763, 4.483, -10.446], [5.99, 1.894, -10.425], [4.694, 4.432, -10.301], [1.458, 0.918, -9.789], [3.111, 3.496, -9.783], [4.596, 0.876, -9.707], [6.231, 3.606, -9.725], [1.51, 0.896, -7.89], [3.093, 3.53, -7.89], [4.607, 0.88, -7.847], [6.183, 3.568, -7.849], [9.226, 5.31, -7.255], [4.634, 2.665, -7.249], [3.057, 0.014, -7.241], [1.553, 2.661, -7.244], [0.001, -0.006, -5.354], [1.544, 2.662, -5.349], [6.146, 5.334, -5.349], [4.62, 2.666, -5.351], [4.616, 0.887, -4.724], [6.158, 3.554, -4.721], [1.534, 0.888, -4.717], [3.08, 3.55, -4.719], [4.615, 0.888, -2.831], [6.153, 3.553, -2.831], [1.538, 0.888, -2.831], [3.077, 3.553, -2.831], [3.077, 1.776, -2.204], [4.615, 4.441, -2.204], [6.153, 1.776, -2.204], [7.692, 4.441, -2.204], [3.077, 1.776, -0.317], [4.615, 4.441, -0.317], [6.153, 1.776, -0.317], [7.692, 4.441, -0.317], [0.0, 0.0, 0.307], [1.538, 2.664, 0.307], [6.153, 5.329, 0.307], [4.615, 2.664, 0.307], [0.0, 0.0, 2.2], [1.538, 2.664, 2.2], [6.153, 5.329, 2.2], [4.615, 2.664, 2.2], [3.077, 1.776, 2.831], [4.615, 4.441, 2.831], [6.153, 1.776, 2.831], [7.692, 4.441, 2.831], [3.077, 1.776, 4.699], [4.628, 4.448, 4.726], [6.141, 1.783, 4.726], [7.692, 4.425, 4.726], [4.593, 0.872, 5.331], [6.154, 3.552, 5.395], [1.537, 0.914, 5.331], [3.102, 3.54, 5.331], [4.567, 0.85, 7.209], [1.532, 0.948, 7.209], [3.134, 3.528, 7.209], [6.154, 3.552, 7.328], [3.078, 5.328, 7.719], [4.647, 2.568, 7.909], [1.606, 2.738, 7.909], [2.98, 0.02, 7.909], [6.156, -0.001, 9.53], [2.613, 0.264, 9.832], [4.618, 2.127, 9.832], [2.003, 2.932, 9.832], [6.155, 3.551, 10.898], [3.802, 3.923, 11.204], [0.855, 1.327, 11.206], [4.578, 0.072, 11.205], [3.08, 1.773, 12.026], [7.714, 3.571, 12.677], [5.395, 2.19, 12.676], [5.356, 4.889, 12.679], [0.002, -0.003, 13.207], [3.862, 0.446, 13.959], [3.835, 3.114, 13.959], [1.539, 1.761, 13.959], [6.156, 3.551, 14.6], [1.524, -0.011, 15.263], [5.401, 1.321, 15.262], [2.313, 4.011, 15.263], [3.08, 1.772, 15.924], [6.92, 4.876, 16.588], [4.623, 3.552, 16.578], [6.92, 2.225, 16.584], [0.005, -0.0, 17.263], [4.606, 1.778, 17.914], [2.308, 3.097, 17.909], [2.322, 0.448, 17.901], [6.153, 3.552, 18.568], [0.766, 1.334, 19.234], [4.623, -0.003, 19.234], [3.846, 3.989, 19.236]]}}], "notes_on_the_results": {"notes": ["the search could add or remove atoms at the chemical potentials given, as if from a reservoir, and the interface energy includes what that gained; had the two crystals been their only source, with pure elements left over, the same cells would give 3.09 J/m², or less if those elements reacted in turn"]}, "run_times": ["structure search with the learned potential PET-MAD (107 atoms): 496 s on 16 vCPUs (AMD EPYC).", "r²SCAN relaxation in our DFT code (107 atoms): 295 s on 16 vCPUs (Intel Xeon).", "r²SCAN single point in our DFT code (107 atoms): 1,290 s on 16 vCPUs (Intel Xeon)."]}